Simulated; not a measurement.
{"material": "amorphous Zr₆₂Ba₃₈ oxide", "family": "amorphous high-κ oxides", "design": {"base": "Zr", "second": "Ba", "second_percent": 38, "third": null, "third_percent": 0, "fourth": null, "fourth_percent": 0, "nitrogen": 0}, "nominal_atomic_percent": {"Ba": 14.5, "O": 61.83, "Zr": 23.66}, "method": "One cell of this glass, which learned potentials quenched from the melt and DFT then relaxed. One cell's values scatter about the glass's. Springs kept the hot anions from pairing. So fast a quench leaves more disorder than a real glass has, and the composition may really crystallise or unmix. VASP then calculated the cells in r²SCAN+rVV10 at one k-point, without spin. A learned potential proposes how the ions follow a strain or a field, and directions in which it slides are pinned. That can leave one cell's modulus a fifth too high. The moduli are Voigt's averages, an upper bound. Neighbours are counted within 1.32 times the cation's usual distance to its three nearest anions, and their means are over the cations. The mean bond length averages each kind of bond's median. The formation energy is from the elements' crystals and molecules, with no correction. The electrons' responses are plain r²SCAN's. The spectrum is of independent electrons on a finer mesh, with the empty bands raised by HSE06's shift. Tauc's line is fitted where α is 30,000 to 200,000 per cm, and no gap is given where it ends well below the cells' lowest transitions. The index is at 633 nm, from ε∞ in a finite field, with that spectrum's dispersion.", "check_against_measurements": {"summary": "Against measurements on dense films and bulk glasses of oxides and oxynitrides, this method's mean error, and its root-mean-square error in a change, were: density 1% low and 5% (45 cases); Young's modulus 18% low and 21% (29 cases); index 1% high and 3% (34 cases); dielectric constant κ 3% low and 37% (76 cases); Tauc gap 13% low and 23% (31 cases, and 1 with no value). Over amorphous materials of all sorts, they were 1% high and 2% for 50 bond lengths, and 1% high and 13% for 53 coordination numbers. No formation energy or thermal conductivity was compared.", "properties": {"density": {"bar": "met", "least_change_taken_as_resolved": "12%"}, "Young's modulus": {"bar": "missed, with an error in a change of 21% (23% among films), against a bar of 11% and 64% for predicting no change", "least_change_taken_as_resolved": "26%"}, "refractive index": {"bar": "missed, with an error in a change of 4.1% among films, against a bar of 3.5% and 19% for predicting no change", "least_change_taken_as_resolved": "7%"}, "dielectric constant κ": {"bar": "missed, with an error in a change of 37% (45% among films), against a bar of 15% and 90% for predicting no change", "least_change_taken_as_resolved": "57%"}, "Tauc gap": {"bar": "missed, with an error in a change of 23%, against a bar of 9% and 39% for predicting no change", "least_change_taken_as_resolved": "26%"}, "mean bond length": {"bar": "missed, with an error in a change of 2.7% among films, against a bar of 2% and 22% for predicting no change", "least_change_taken_as_resolved": "4%"}, "mean coordination number": {"bar": "missed, with an error in a change of 13% (15% among films), against a bar of 10% and 69% for predicting no change", "least_change_taken_as_resolved": "17%"}}}, "known_limit": "In the comparison with measurements, five of nine films with much La or Zr had a calculated κ of 1.6 to 1.8 times the measured one, though two of LaLuO₃ had a third too little. So a rise in κ that comes from adding either may not be real.", "atoms_in_the_cell": {"Ba": 15, "O": 63, "Zr": 24}, "density_g_per_cm3": 5.126, "youngs_modulus_gpa": 77.765, "mean_coordination": 6.308, "mean_bond_length_angstrom": 2.389, "formation_energy_ev_per_atom": -3.503, "bulk_modulus_gpa": 67.543, "shear_modulus_gpa": 29.724, "failures": [], "structure_from_the_learned_potential": {"cubic_cell_side_angstrom": 12.01, "positions_angstrom": {"Ba": [[9.652, 5.489, 6.048], [6.48, 1.836, 7.006], [11.932, 10.137, 8.465], [3.766, 11.549, 9.546], [0.297, 5.81, 10.724], [6.69, 1.764, 11.413], [7.33, 8.627, 2.59], [7.028, 9.732, 6.798], [5.047, 5.394, 5.555], [0.967, 7.374, 5.569], [6.845, 9.451, 10.585], [1.536, 4.829, 2.615], [0.433, 1.876, 9.143], [11.3, 10.0, 3.769], [3.319, 4.292, 8.56]], "O": [[4.12, 2.968, 6.24], [2.46, 6.877, 0.665], [11.042, 0.704, 0.261], [8.203, 1.928, 9.076], [4.056, 5.309, 3.308], [4.223, 4.635, 11.928], [3.13, 6.777, 6.621], [7.583, 11.813, 2.26], [2.359, 0.454, 7.323], [8.56, 9.997, 4.418], [8.623, 5.051, 3.62], [9.917, 5.666, 8.951], [6.142, 6.668, 10.632], [9.113, 9.835, 8.831], [6.42, 3.18, 2.396], [11.173, 8.248, 10.305], [10.508, 3.224, 2.817], [8.468, 11.863, 11.048], [1.707, 3.652, 10.608], [5.13, 9.795, 2.798], [2.558, 9.524, 7.96], [8.57, 0.12, 6.459], [8.87, 1.953, 1.112], [6.719, 11.642, 8.601], [4.886, 8.605, 0.235], [7.934, 7.363, 7.817], [6.139, 6.059, 1.193], [10.941, 7.759, 7.262], [4.17, 0.133, 2.294], [8.887, 4.472, 0.996], [9.005, 7.08, 1.39], [2.434, 0.928, 0.338], [0.787, 10.018, 5.795], [5.297, 11.368, 11.614], [11.505, 4.772, 0.884], [10.125, 0.155, 2.999], [2.385, 10.112, 0.66], [10.579, 3.246, 10.573], [0.887, 0.026, 2.556], [8.978, 9.806, 0.87], [5.173, 6.057, 8.04], [10.557, 0.428, 8.176], [4.242, 2.18, 10.217], [6.307, 0.1, 4.914], [0.584, 2.441, 1.605], [5.295, 8.976, 8.57], [8.716, 7.445, 10.885], [2.998, 0.231, 4.676], [1.635, 2.46, 4.011], [10.159, 3.226, 7.344], [11.634, 1.144, 5.303], [11.559, 7.292, 1.148], [8.686, 2.041, 4.609], [4.283, 10.015, 5.608], [7.545, 4.395, 7.659], [3.463, 2.978, 1.748], [1.072, 11.56, 10.316], [11.34, 6.009, 3.894], [11.756, 9.855, 0.75], [1.457, 3.211, 7.194], [1.378, 8.432, 3.193], [7.711, 4.576, 10.403], [3.2, 6.881, 9.922]], "Zr": [[2.378, 2.071, 5.94], [3.083, 2.8, 11.665], [2.523, 1.271, 2.485], [8.651, 11.881, 9.012], [4.748, 11.274, 4.096], [4.304, 6.77, 11.642], [6.941, 5.947, 8.823], [10.259, 5.678, 2.261], [10.721, 2.893, 0.575], [3.772, 7.838, 8.218], [9.175, 3.723, 9.131], [8.227, 11.933, 4.153], [4.346, 10.445, 1.009], [0.788, 11.605, 0.23], [10.213, 8.415, 0.12], [9.204, 11.878, 0.98], [1.325, 8.412, 1.319], [5.002, 4.451, 1.886], [9.747, 7.724, 8.822], [10.074, 1.439, 6.469], [2.513, 10.737, 6.264], [11.645, 1.571, 3.305], [8.378, 3.204, 2.883], [7.779, 5.919, 11.991]]}}, "structure_relaxed_by_dft": {"cubic_cell_side_angstrom": 11.942, "positions_angstrom": {"Ba": [[9.63, 5.443, 6.015], [6.427, 1.844, 6.942], [11.876, 10.105, 8.386], [3.817, 11.429, 9.408], [0.339, 5.776, 10.653], [6.631, 1.772, 11.307], [7.24, 8.553, 2.559], [6.945, 9.689, 6.75], [5.061, 5.307, 5.533], [0.992, 7.341, 5.543], [6.823, 9.403, 10.531], [1.516, 4.81, 2.629], [0.447, 1.868, 9.092], [11.197, 9.853, 3.684], [3.352, 4.278, 8.509]], "O": [[4.082, 2.935, 6.216], [2.443, 6.772, 0.65], [10.965, 0.699, 0.279], [8.126, 1.922, 9.006], [4.02, 5.327, 3.304], [4.275, 4.575, 11.829], [3.095, 6.65, 6.608], [7.508, 11.703, 2.278], [2.285, 0.45, 7.283], [8.498, 9.892, 4.399], [8.55, 5.052, 3.613], [9.776, 5.648, 8.874], [6.12, 6.633, 10.567], [9.057, 9.781, 8.784], [6.345, 3.168, 2.535], [11.132, 8.205, 10.24], [10.454, 3.218, 2.822], [8.414, 11.807, 10.976], [1.718, 3.634, 10.548], [5.061, 9.719, 2.796], [2.487, 9.431, 7.856], [8.546, 0.059, 6.44], [8.785, 1.937, 1.139], [6.644, 11.591, 8.536], [4.877, 8.564, 0.245], [7.893, 7.367, 7.727], [6.094, 6.05, 1.205], [10.923, 7.705, 7.22], [4.192, 0.16, 2.277], [8.831, 4.423, 1.005], [8.943, 7.039, 1.368], [2.45, 0.919, 0.352], [0.727, 9.987, 5.704], [5.302, 11.329, 11.534], [11.445, 4.747, 0.872], [10.058, 0.139, 3.021], [2.379, 10.046, 0.615], [10.527, 3.242, 10.512], [0.887, 0.011, 2.548], [8.908, 9.742, 0.86], [5.188, 6.095, 7.972], [10.494, 0.44, 8.144], [4.215, 2.142, 10.097], [6.286, 0.099, 4.924], [0.591, 2.418, 1.598], [5.202, 8.996, 8.583], [8.675, 7.38, 10.793], [2.974, 0.249, 4.635], [1.617, 2.47, 3.986], [10.141, 3.216, 7.325], [11.627, 1.189, 5.319], [11.499, 7.253, 1.183], [8.65, 2.038, 4.647], [4.258, 9.963, 5.598], [7.481, 4.365, 7.58], [3.442, 2.988, 1.749], [1.068, 11.51, 10.249], [11.273, 6.004, 3.89], [11.694, 9.791, 0.753], [1.431, 3.262, 7.152], [1.432, 8.377, 3.167], [7.643, 4.52, 10.349], [3.166, 6.824, 9.86]], "Zr": [[2.317, 2.07, 5.919], [3.098, 2.776, 11.583], [2.521, 1.269, 2.485], [8.596, 11.817, 8.927], [4.733, 11.22, 4.073], [4.298, 6.723, 11.58], [6.953, 5.93, 8.755], [10.202, 5.649, 2.256], [10.645, 2.876, 0.581], [3.738, 7.781, 8.164], [9.127, 3.691, 9.084], [8.195, 11.831, 4.16], [4.331, 10.411, 0.991], [0.794, 11.537, 0.229], [10.159, 8.357, 0.117], [9.121, 11.808, 0.973], [1.348, 8.346, 1.296], [4.97, 4.434, 1.905], [9.701, 7.712, 8.75], [10.014, 1.451, 6.421], [2.456, 10.685, 6.188], [11.593, 1.555, 3.3], [8.323, 3.193, 2.901], [7.724, 5.88, 11.92]]}}, "run_times": ["melt and quench on the learned potential PET-MAD-S 1.6 (with VASP's single points, to correct its pressure), 6 runs (100 to 102 atoms): 8,282 to 8,746 s each on 4 vCPUs (AMD EPYC).", "r²SCAN+rVV10 relaxation in VASP, 6 runs (100 to 102 atoms): 699 to 2,907 s each on 16 vCPUs (AMD EPYC, Intel Xeon).", "r²SCAN response to a field in VASP, 4 runs (100 to 102 atoms): 1,677 to 3,424 s each on 16 vCPUs (AMD EPYC, Intel Xeon).", "r²SCAN+rVV10 force constants in VASP, 4 runs (100 to 102 atoms): 740 to 1,029 s each on 16 vCPUs (AMD EPYC, Intel Xeon).", "r²SCAN+rVV10 elastic constants in VASP, 6 runs (100 to 102 atoms): 1,202 to 2,801 s each on 16 vCPUs (AMD EPYC, Intel Xeon).", "HSE06 levels in VASP, 4 runs (100 to 102 atoms): 238 to 634 s each on 16 vCPUs (AMD EPYC).", "r²SCAN optical spectrum in VASP, 4 runs (100 to 102 atoms): 773 to 1,175 s each on 16 vCPUs (AMD EPYC, Intel Xeon)."]}